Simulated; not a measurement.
{"formula": "SiC", "space_group": "F-43m", "property": "point defect", "of": {"defect": "interstitial Ni"}, "method": {"name": "HSE06 supercell at one k-point, with the atoms relaxed from where r²SCAN left them after a search in PBEsol, and corrected for its size, with r²SCAN's changes of energy in a larger supercell of 144 atoms", "program": "VASP 6.6.1, with our DFT code for the band gap and the permittivities, and pydefect 0.10.1 for the correction", "known_error": "Twelve levels of V to Ni in five semiconductors, none an oxide or halide, lay 0.2 eV too near the valence band on average and up to 0.75; those tests had no larger supercell and no relaxation in the hybrid. This method failed a later check on impurities of many sorts, though it would have passed without the cases in Ge. It missed 11 of 52 measured levels, and we allowed at most a fifth. With each missed one put at a band edge, it was off by 17% of the gap on average, and a guess of mid-gap by 24%. That leaves out 54 more, which it hadn't settled or hadn't been run for. Of the 33 in hosts other than Ge it missed 2, and was off by 9%, against that guess's 24%."}, "notes": ["Only its likeliest places were calculated, so a lower one may have been missed. Only the nearest neighbours are listed, so longer bonds may be left out.", "The remaining notes are on the crystal's structure and ground state.", "The gap in r²SCAN is typically 20 to 30% too narrow, by our tests."], "caution": "Some of these results are doubtful; see the notes after them.", "values": {"host_band_gap_eV": 2.23, "stable_charges": [1, 0], "further_charges_may_be_stable": true, "transition_levels": [{"charges": "+1/0", "above_valence_band_eV": 0.66, "below_conduction_band_eV": 1.57}], "capture_of_a_carrier": {"charge_before": 1, "captures": "electron", "zero_phonon_line_eV": 1.57, "relaxation_energy_eV": 0.32, "mean_phonon_energy_meV": 94, "huang_rhys_factor": 3.4, "classical_barrier_to_nonradiative_capture_eV": 1.22, "emission_peak_if_radiative_eV": 1.25, "emission_width_at_300_K_eV": 0.42}}, "structure": {"cell": {"a": 4.356}, "sites": [["Si", "4a", 0, 0, 0], ["C", "4c", 0.25, 0.25, 0.25]], "relaxed_in": "r²SCAN", "starting_structure": "a measured one from the Crystallography Open Database"}, "ground_state": {"method": "r²SCAN", "program": "our DFT code", "energy_above_hull_meV_per_atom": 0, "magnetic_order": "none"}, "notes_on_the_results": {"notes": ["Charges from +4 to 0 were calculated, in a supercell of 72 atoms whose images lie 9.7 Å apart. There, at one mean-value k-point, away from Γ, VASP relaxed 26 defect structures with PBEsol, and then, with r²SCAN, the best at each charge that the defect held. A relaxation stops, often at its first step in the second functional, once it is predicted to gain under 4 meV more in the first or 8 meV in the second, and that gain is counted. One that runs out of steps may have up to 50 meV left. The size correction (after Kumagai and Oba) uses a static permittivity of 9.8.", "VASP then relaxed the perfect cell and five of the defect's structures in HSE06, on the same lattice. The perfect cell's atoms hardly moved. The valence-band top is the perfect cell's highest level, moved by r²SCAN's step from its k-point to the true top, and the gap of 2.2 eV is HSE06's by our DFT code.", "With r²SCAN, VASP also relaxed the states that are stable or nearly so in a larger supercell, of 144 atoms whose images lie 12.7 Å apart, and corrected them likewise. That changed their energies by −0.01 eV at +2, +0.04 eV at +1 and +0.02 eV at 0. HSE06 wasn't run in that cell, and its energies at those charges are given the same changes.", "As the Fermi level rises through the gap, the defect's charge goes from +1 to 0. (+1/0) lies 0.66 eV above the valence-band top and 1.57 eV below the conduction-band bottom. No negative state was found to be stable in the gap.", "Counting from the valence-band top, the study from r²SCAN's energies, in the same gap, has (+2/+1) at 0.18 eV; (+1/0) at 0.69 eV.", "At a charge of +1, with one unpaired electron and 72% of the atoms' spin on one Ni, it has 4 C at 1.93 to 1.99 Å and 6 Si at 2.25 to 2.35 Å. At a charge of 0, it has 4 C at 1.99 Å and 6 Si at 2.25 Å.", "The defect's own relaxation in HSE06 gained 0.02 eV at +4, 0.02 eV at +3, 0.03 eV at +2, 0.03 eV at +1 and 0.01 eV at 0.", "At a charge of +1 the defect can capture an electron from the conduction-band bottom, which frees 1.57 eV. The atoms then move, by 0.7 amu^½ Å in mass-weighted distance, and give 0.32 eV to phonons, so the emission peaks at 1.25 eV. Of that relaxation, 0.11 eV is the correction for the cell's size, mostly for the ions' polarisation beyond it. The motion and its forces are only those within the cell. By the forces that set off that motion, the phonons' mean energy is 94 meV, and so the Huang–Rhys factor is 3.4. That makes the band 0.41 eV wide at half its height in the cold, and 0.42 eV at 300 K. The two states' parabolas cross 1.2 eV up, which is the classical barrier to capture without light. Any error in HSE06's gap passes into these energies. Stiff modes rule the phonons' mean energy, so the Huang–Rhys factor is a lower bound. This isn't the light of a transition within Ni's own d or f shells, which wasn't calculated. In our one test, HSE06 put the emission of C in GaN 0.6 eV too low.", "Where Ni has a partly filled d or f shell, its levels are less sure, since its starting structures and spins come from semilocal functionals, and a hybrid too can misplace such a shell. No run was made at a negative charge, since the search stops where PBEsol shows no level of the defect's own for more electrons, so such a state isn't ruled out.", "The functionals r²SCAN and HSE06 agree that this defect can turn positive (a donor level), but not on its charges: in r²SCAN it is stable at a charge of +2, +1 and 0; in HSE06 at +1 and 0. A level counts here however deep it is, and needn't dope the crystal. Further charges may be stable in each. The one level that can be compared is (+1/0): r²SCAN and HSE06 put it 31% and 30% of the way up their gaps, and differ by 1% of the gap. These results aren't independent: the hybrid starts from r²SCAN's structures and spins and tries no other charge, and r²SCAN takes HSE06's band edges. The defect wasn't calculated in DD-RSH-CAM.", "Across a series of dopants between the atoms in this crystal, r²SCAN, HSE06 and DD-RSH-CAM agree on the trend of the levels that all three give as values. Among 9 dopants, 35 pairs of those levels have the same charges and lie at least 5% of the gap apart in some functional, and all three put 35 of these pairs in the same order. That leaves out any level that one of them doesn't settle, on which they may agree less. On whether a dopant can turn positive, negative, both or neither anywhere in the gap, they agree for 9 of the 9 whose stable charges all three give."]}, "run_times": {"this_property": ["Our DFT code, r²SCAN single point (2 atoms, 432 k-points): 3 s on 4 vCPUs (AMD EPYC).", "Our DFT code, HSE06 single point with band energies (2 atoms, 432 k-points, bands at 1 k-point): 4 s on 16 vCPUs (AMD EPYC).", "Our DFT code, r²SCAN single point with band energies (2 atoms, 10×10×10 k-mesh, bands at 4 k-points): 3 s on 4 vCPUs (AMD EPYC).", "Our DFT code, r²SCAN DFPT Γ-point phonons, permittivity and Born charges with their ground state (2 atoms, 432 k-points, further k-points of its own for the field's response): 5 s on 4 vCPUs (AMD EPYC).", "pydefect, finite-size charge corrections, 34 runs: 2 to 3 s each on 4 vCPUs (AMD EPYC), summing to 90 s.", "Its runs, timed or not, include those on the perfect crystal, and the semilocal search for the defect's structures."]}}